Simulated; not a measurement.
{"material": "amorphous SiO₂/largely crystalline HfO₂ with an oxide layer of 75% Eu and 25% Ga", "family": "dipole layers between amorphous silica and largely crystalline hafnia", "design": {"dopant": "Ga", "codopant": "Eu", "share": 75}, "added_cations_1e14_per_cm2": {"Eu": 5.44, "Ga": 1.81}, "method": "Learned potentials made this structure. NEP89 quenched the two films, and PET-MAD relaxed them, and then, with every mass set to 25 u, melted the middle of the stack at 5000 K, held it at 3200 K for 4.5 ps, cooled it to 1400 K in 9 ps and then to 100 K, and relaxed it. r²SCAN in VASP at 420 eV (PAW, Γ point, dipole correction) then relaxed it for up to 12 steps, towards 0.12 eV/Å. Atoms tagged 0 stayed where the potentials put them, and those tagged 2 moved as one body. A threshold shift is the vacuum step of a blank, which is the same stack with a layer of HfO₂, less this stack's. The learned potential is poor for open 4f shells, so it melted Y in place of Eu, and only the DFT relaxation tells the two apart. There Eu is trivalent, with its 4f electrons held in the core, so their levels are left out of the gap. Our DFT code has no PAW file of Eu, Gd or Yb with 4f in the core, so VASP calculated these cells. The undoped ones are our DFT code's.", "check_against_measurements": "This method missed its check: for six elements, differences between mean shifts were 0.32 V off, where 0.25 was allowed and predicting no change gives 0.44. That supports a large change's direction, and not its size. The other quantities are unchecked. No measured shift was compared for Eu. No measured shift was compared for Ga.", "limits": "There is no silicon channel, gate metal or fixed charge, and the layer was put at the interface by hand. The potentials have no explicit long-range electrostatics. PET-MAD's energies favour large dipoles more than r²SCAN's do, so it probably exaggerates differences between layers. The slab's free faces can set its gap. The melt's height is fixed by an assumed volume for each oxide, which the added thickness mostly repeats.", "note": "This is one small glass. Its step scatters from glass to glass by 0.6 to 1.2 V, depending on the layer, so only the mean of many is a prediction. A state's shares are of its weight inside VASP's PAW spheres, and another division would give other shares.", "zero_of_the_shifts": "The blank only adds HfO₂ to HfO₂, which should shift nothing, yet its vacuum step lies 0.26 ± 0.05 V from that of the stack with no layer, for an unknown cause. So the zero of these shifts is unsure by about that much, and those from the blank were mostly more negative than the measured ones.", "threshold_shift_of_all_cells_V": {"mean": -0.338, "standard_error": 0.074, "cells": 128, "mean_from_the_stack_with_no_layer": -0.073}, "r2SCAN": {"vacuum_step_hafnia_less_silica_eV": -3.059, "slab_gap_eV": 2.579, "highest_filled_state_shares": {"Si": 0.0, "O": 0.92, "Hf": 0.0, "Ga": 0.01, "Eu": 0.07}, "lowest_empty_state_shares": {"Si": 0.0, "O": 0.14, "Hf": 0.86, "Ga": 0.0, "Eu": 0.0}, "threshold_shift_V": 1.686, "largest_force_left_eV_per_angstrom": 0.196, "dopants": {"Eu": {"effective_coordination_number": 5.69, "oxygen_bond_angstrom": 2.326, "share_of_its_oxygens_on_Si": 0.5, "share_of_its_oxygens_on_Hf": 0.57}, "Ga": {"effective_coordination_number": 3.87, "oxygen_bond_angstrom": 1.845, "share_of_its_oxygens_on_Si": 0.62, "share_of_its_oxygens_on_Hf": 0.25}}, "Si_O_Si_bridges": 39, "oxygens_on_one_Si": 18, "O_O_bonds": 0}, "structure_from_the_learned_potentials": {"cell_angstrom": [10.5, 10.5, 29.0], "elements": "Si Si Si O Si O Si O O O O Si Si Si Si O O Si O Si Si O O Si O Si O O Si O O Si O Si O Si Si O Si Si Si O O O O O O O O Si O O O O Si O O O O O O O O O O O O O O O O O O Hf Hf O O O O O O O O O Hf O O O O O O O O Hf O O O Hf O Hf O O Hf O Hf Hf Hf O O O Hf O O Hf Hf O O Hf O O Hf Hf O O O Hf Hf O O Hf Hf O Hf O O O O Hf Hf O O Hf O O O O O O Ga Eu Eu O O O O Eu O O Eu Ga Eu O Eu O", "tags": "10111100011101110101110110100110100001000111000001010100100100000101011121111211211122212221211122121122112222222211222211212111121121211212122111111111111111111111", "positions_angstrom": [[0.261, 3.708, 12.308], [4.583, 10.281, 6.214], [3.718, 3.666, 12.98], [7.612, 3.058, 12.672], [3.339, 0.22, 16.854], [8.082, 3.922, 10.193], [7.96, 3.932, 8.599], [3.571, 0.845, 5.456], [2.392, 4.998, 7.718], [1.09, 2.362, 16.157], [5.934, 6.899, 9.739], [10.394, 9.552, 14.593], [2.43, 1.911, 5.972], [6.4, 7.106, 11.242], [4.48, 2.033, 10.63], [3.397, 0.856, 10.145], [4.439, 0.126, 7.816], [0.024, 2.102, 14.938], [9.932, 1.533, 7.472], [6.287, 2.196, 12.998], [8.013, 4.345, 11.722], [5.279, 3.423, 13.503], [4.771, 2.489, 8.994], [2.541, 5.894, 11.565], [5.746, 1.641, 11.551], [3.667, 1.329, 8.618], [2.977, 6.122, 10.0], [2.744, 3.464, 5.544], [8.448, 7.494, 6.77], [9.347, 7.116, 10.815], [5.061, 7.239, 12.099], [3.612, 7.319, 6.501], [0.19, 3.297, 13.892], [7.721, 10.218, 6.032], [0.664, 5.128, 5.852], [2.115, 6.365, 8.549], [6.062, 6.389, 8.239], [4.425, 0.364, 18.079], [2.249, 4.91, 6.093], [8.604, 1.15, 8.326], [9.87, 1.815, 5.868], [3.55, 2.959, 11.547], [0.379, 9.078, 9.924], [0.99, 8.679, 15.437], [9.361, 3.34, 5.531], [0.924, 1.578, 5.403], [7.606, 2.42, 8.141], [9.434, 7.773, 8.048], [8.337, 8.736, 5.73], [10.16, 7.695, 9.529], [4.711, 6.505, 7.379], [7.273, 8.368, 11.661], [7.852, 10.403, 7.645], [4.604, 8.899, 19.936], [9.651, 4.77, 6.274], [9.295, 4.494, 7.847], [0.665, 6.457, 9.175], [6.132, 10.405, 5.687], [3.072, 6.178, 5.444], [0.357, 0.603, 14.305], [4.128, 8.732, 5.914], [7.008, 7.414, 7.464], [8.808, 6.131, 5.94], [6.715, 4.896, 8.229], [2.352, 7.602, 7.51], [2.219, 7.323, 12.285], [8.712, 0.802, 5.289], [0.315, 2.35, 11.489], [2.51, 1.845, 7.6], [8.929, 0.828, 9.847], [6.352, 1.004, 14.126], [9.473, 4.723, 12.214], [8.65, 1.924, 23.638], [3.076, 7.23, 19.567], [8.485, 0.368, 19.576], [9.579, 6.982, 17.777], [3.826, 1.044, 15.587], [8.62, 3.675, 21.683], [8.021, 7.016, 14.013], [9.738, 0.436, 17.968], [0.966, 8.91, 23.711], [2.005, 9.052, 19.665], [2.03, 5.46, 19.728], [9.882, 3.724, 18.079], [4.775, 5.412, 22.168], [8.654, 8.917, 23.647], [8.618, 0.164, 21.691], [9.048, 2.025, 15.567], [5.895, 3.666, 21.871], [3.405, 1.917, 23.65], [8.623, 7.175, 21.682], [4.45, 1.978, 20.125], [0.65, 7.169, 21.882], [3.382, 3.676, 19.554], [3.75, 5.246, 12.576], [9.781, 5.49, 19.999], [3.406, 8.908, 23.638], [7.364, 7.166, 23.264], [1.94, 1.882, 19.714], [10.03, 5.421, 22.169], [6.504, 5.862, 16.158], [1.948, 3.662, 18.048], [7.359, 3.67, 23.264], [3.371, 7.146, 21.69], [8.474, 7.01, 19.503], [0.596, 2.05, 18.191], [10.03, 8.916, 22.181], [3.365, 0.169, 21.693], [3.366, 3.657, 21.684], [3.404, 5.404, 23.644], [10.031, 1.918, 22.176], [0.964, 1.919, 23.706], [0.961, 5.418, 23.702], [7.362, 0.168, 23.272], [4.879, 10.029, 14.631], [9.105, 9.483, 15.64], [0.643, 3.668, 21.885], [2.115, 0.164, 23.281], [6.215, 8.914, 23.695], [0.644, 0.166, 21.898], [8.524, 3.614, 19.554], [5.661, 5.538, 17.942], [6.21, 5.417, 23.693], [1.743, 7.224, 17.934], [8.651, 5.425, 23.635], [0.692, 5.414, 18.179], [3.148, 0.294, 19.7], [6.339, 9.291, 16.036], [7.123, 10.05, 18.416], [2.114, 7.16, 23.275], [5.483, 8.956, 17.991], [9.831, 1.945, 20.077], [4.774, 1.918, 22.174], [9.434, 8.873, 19.844], [6.212, 1.923, 23.697], [7.534, 2.061, 18.901], [4.341, 7.114, 17.897], [4.782, 8.912, 22.171], [2.778, 3.896, 16.064], [5.89, 0.167, 21.887], [3.916, 5.395, 15.409], [2.114, 3.664, 23.273], [5.896, 7.162, 21.873], [4.582, 5.414, 19.977], [4.401, 7.926, 14.424], [4.395, 3.956, 17.708], [3.941, 10.046, 12.922], [7.292, 5.147, 19.147], [3.69, 8.299, 12.635], [7.996, 7.5, 16.05], [7.796, 0.601, 16.39], [6.882, 7.474, 18.317], [6.931, 5.594, 11.897], [1.926, 0.327, 17.631], [9.961, 9.104, 13.067], [2.723, 7.207, 15.829], [1.433, 4.761, 11.868], [2.784, 3.224, 14.17], [5.612, 5.992, 14.035], [8.811, 7.735, 12.465], [0.443, 8.973, 17.968], [1.39, 5.335, 16.228], [10.399, 0.243, 11.158], [3.705, 9.192, 16.461]]}, "structure_after_r2SCAN": {"cell_angstrom": [10.5, 10.5, 29.0], "elements": "Si Si Si O Si O Si O O O O Si Si Si Si O O Si O Si Si O O Si O Si O O Si O O Si O Si O Si Si O Si Si Si O O O O O O O O Si O O O O Si O O O O O O O O O O O O O O O O O O Hf Hf O O O O O O O O O Hf O O O O O O O O Hf O O O Hf O Hf O O Hf O Hf Hf Hf O O O Hf O O Hf Hf O O Hf O O Hf Hf O O O Hf Hf O O Hf Hf O Hf O O O O Hf Hf O O Hf O O O O O O Ga Eu Eu O O O O Eu O O Eu Ga Eu O Eu O", "tags": "10111100011101110101110110100110100001000111000001010100100100000101011121111211211122212221211122121122112222222211222211212111121121211212122111111111111111111111", "positions_angstrom": [[0.357, 4.133, 12.094], [4.583, 10.281, 6.214], [3.765, 4.052, 12.862], [7.665, 3.488, 12.689], [3.356, 0.956, 16.66], [8.023, 3.98, 10.193], [7.96, 3.932, 8.599], [3.571, 0.845, 5.456], [2.392, 4.998, 7.718], [1.073, 3.088, 16.03], [5.875, 6.958, 9.705], [10.338, 10.221, 14.444], [2.43, 1.911, 5.972], [6.487, 7.419, 11.083], [4.45, 2.197, 10.624], [3.336, 0.986, 10.19], [4.439, 0.126, 7.816], [0.027, 2.754, 14.803], [9.932, 1.533, 7.472], [6.343, 2.606, 12.913], [8.075, 4.671, 11.619], [5.299, 3.777, 13.432], [4.771, 2.489, 8.994], [2.673, 6.286, 11.487], [5.787, 1.96, 11.517], [3.667, 1.329, 8.618], [3.074, 6.358, 9.918], [2.744, 3.464, 5.544], [8.448, 7.494, 6.77], [9.601, 7.532, 10.86], [5.223, 7.694, 12.032], [3.612, 7.319, 6.501], [0.243, 3.856, 13.694], [7.721, 10.218, 6.032], [0.664, 5.128, 5.852], [2.115, 6.365, 8.549], [6.062, 6.389, 8.239], [4.437, 1.043, 17.903], [2.249, 4.91, 6.093], [8.604, 1.15, 8.326], [9.87, 1.815, 5.868], [3.56, 3.204, 11.508], [0.6, 9.276, 9.624], [0.886, 9.305, 15.301], [9.361, 3.34, 5.531], [0.924, 1.578, 5.403], [7.606, 2.42, 8.141], [9.434, 7.773, 8.048], [8.337, 8.736, 5.73], [10.301, 7.887, 9.441], [4.711, 6.505, 7.379], [7.363, 8.726, 11.244], [7.852, 10.403, 7.645], [4.593, 9.672, 19.809], [9.651, 4.77, 6.274], [9.295, 4.494, 7.847], [0.682, 6.513, 9.208], [6.132, 10.405, 5.687], [3.072, 6.178, 5.444], [0.386, 1.24, 14.255], [4.128, 8.732, 5.914], [7.008, 7.414, 7.464], [8.808, 6.131, 5.94], [6.715, 4.896, 8.229], [2.352, 7.602, 7.51], [2.412, 7.738, 12.2], [8.712, 0.802, 5.289], [0.459, 2.764, 11.305], [2.51, 1.845, 7.6], [8.988, 0.896, 9.852], [6.443, 1.451, 14.074], [9.557, 5.101, 11.927], [8.626, 2.723, 23.457], [3.07, 7.993, 19.387], [8.51, 1.134, 19.399], [9.595, 7.699, 17.642], [3.945, 1.746, 15.415], [8.596, 4.474, 21.502], [7.956, 7.671, 13.833], [9.755, 1.218, 17.819], [0.941, 9.709, 23.53], [2.033, 9.817, 19.456], [2.037, 6.221, 19.565], [9.893, 4.498, 17.921], [4.75, 6.211, 21.986], [8.629, 9.715, 23.466], [8.593, 0.962, 21.51], [9.051, 2.768, 15.426], [5.87, 4.464, 21.69], [3.38, 2.716, 23.469], [8.599, 7.973, 21.501], [4.439, 2.749, 19.948], [0.626, 7.968, 21.701], [3.366, 4.438, 19.392], [3.923, 5.607, 12.391], [9.793, 6.252, 19.854], [3.381, 9.706, 23.457], [7.34, 7.964, 23.083], [1.93, 2.632, 19.562], [10.006, 6.219, 21.988], [6.534, 6.47, 16.113], [1.949, 4.406, 17.907], [7.334, 4.469, 23.083], [3.347, 7.945, 21.509], [8.504, 7.772, 19.353], [0.593, 2.816, 18.036], [10.006, 9.714, 22.0], [3.34, 0.968, 21.512], [3.341, 4.456, 21.503], [3.379, 6.202, 23.463], [10.006, 2.717, 21.995], [0.939, 2.717, 23.525], [0.936, 6.217, 23.521], [7.337, 0.966, 23.091], [4.887, 10.586, 14.53], [9.048, 10.228, 15.487], [0.618, 4.467, 21.704], [2.091, 0.962, 23.1], [6.19, 9.712, 23.514], [0.619, 0.964, 21.717], [8.535, 4.381, 19.378], [5.665, 6.282, 17.875], [6.185, 6.215, 23.512], [1.774, 7.933, 17.759], [8.626, 6.223, 23.453], [0.708, 6.162, 18.012], [3.152, 1.062, 19.514], [6.295, 9.911, 15.978], [7.113, 10.784, 18.337], [2.089, 7.959, 23.093], [5.511, 9.678, 17.895], [9.823, 2.738, 19.921], [4.749, 2.716, 21.992], [9.442, 9.647, 19.695], [6.187, 2.722, 23.516], [7.578, 2.828, 18.681], [4.363, 7.875, 17.753], [4.757, 9.71, 21.99], [2.761, 4.568, 15.918], [5.865, 0.966, 21.706], [3.921, 6.003, 15.261], [2.09, 4.463, 23.091], [5.872, 7.961, 21.692], [4.572, 6.199, 19.835], [4.549, 8.503, 14.316], [4.406, 4.706, 17.612], [3.979, 10.557, 12.806], [7.306, 5.91, 19.047], [3.864, 8.788, 12.49], [7.986, 8.184, 15.901], [7.69, 1.397, 16.235], [6.883, 8.21, 18.243], [7.051, 5.963, 11.801], [1.966, 1.134, 17.467], [9.97, 9.732, 12.919], [2.701, 7.866, 15.582], [1.556, 5.19, 11.818], [2.801, 3.81, 14.086], [5.718, 6.436, 13.928], [8.832, 8.314, 12.287], [0.444, 9.724, 17.711], [1.379, 6.01, 16.073], [10.787, 0.56, 10.877], [3.602, 9.917, 16.226]]}, "run_times": ["melt and quench of 2 cells with the learned potential PET-MAD, 64 runs (164 atoms): 2,820 to 4,438 s each on 4 vCPUs (AMD EPYC, Intel Xeon).", "r²SCAN relaxation in VASP, 128 runs (164 atoms): 998 to 4,667 s each on 16 vCPUs (AMD EPYC, Intel Xeon).", "HSE06 single point in VASP, 4 runs (164 atoms): 1,735 to 1,908 s each on 16 vCPUs (AMD EPYC, Intel Xeon)."]}